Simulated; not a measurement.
{"material": "amorphous SiO₂/largely crystalline HfO₂ with an oxide layer of Pa, at 3.6×10¹⁴ cations/cm²", "family": "thinner and thicker dipole layers between amorphous silica and largely crystalline hafnia", "design": {"dopant": "Pa", "codopant": null, "share": 50, "cations": 4}, "added_cations_1e14_per_cm2": {"Pa": 3.63}, "method": "Learned potentials made this structure. NEP89 quenched the two films, and PET-MAD relaxed them, and then, with every mass set to 25 u, melted the middle of the stack at 5000 K, held it at 3200 K for 4.5 ps, cooled it to 1400 K in 9 ps and then to 100 K, and relaxed it. r²SCAN at 500 eV (PAW, Γ point, dipole correction) then relaxed it for up to 12 steps, towards 0.12 eV/Å. Atoms tagged 0 stayed where the potentials put them, and those tagged 2 moved as one body. The undoped stacks' and crystalline oxides' values were calculated beforehand in the DFT code, with the same PAW files. A threshold shift is the vacuum step of a blank, which is the same stack with a layer of HfO₂, less this stack's. The blank's layer has as many cations as this one. What HSE06 adds to the blank is taken from a blank with eight. No cell was tested for whether bonds still join the silica to the hafnia.", "check_against_measurements": "At this dose the method failed its check. With La, Al and Y, mean shifts from the blank were 0.165 V off, where predicting no shift gives 0.166, though the three came out in the measured order. From the stack with no layer, which wasn't the check's zero, they were 0.05 V off. The measured values were interpolated or scaled from other doses, and the other elements and quantities are unchecked at this one. No measured shift was compared for Pa.", "limits": "There is no silicon channel, gate metal or fixed charge, and the layer was put at the interface by hand. The potentials have no explicit long-range electrostatics. PET-MAD's energies favour large dipoles more than r²SCAN's do, so it probably exaggerates differences between layers. The slab's free faces can set its gap. The melt's height is fixed by an assumed volume for each oxide, which the added thickness mostly repeats.", "note": "This is one small glass. Its step scatters from glass to glass by 0.6 to 1.2 V, depending on the layer, so only the mean of many is a prediction. A state's shares are as the DFT code divides it among the atoms, and another division would give other shares.", "zero_of_the_shifts": "The blank only adds HfO₂ to HfO₂, which should shift nothing, yet its vacuum step lies 0.21 ± 0.05 V from that of the stack with no layer, for an unknown cause. So the zero of these shifts is unsure by about that much, and those from the blank were mostly more negative than the measured ones.", "threshold_shift_of_all_cells_V": {"mean": -0.233, "standard_error": 0.067, "cells": 126, "mean_from_the_stack_with_no_layer": -0.027}, "r2SCAN": {"vacuum_step_hafnia_less_silica_eV": -1.846, "slab_gap_eV": 3.094, "highest_filled_state_shares": {"Si": 0.0, "O": 0.94, "Hf": 0.05, "Pa": 0.01}, "lowest_empty_state_shares": {"Si": 0.0, "O": 0.12, "Hf": 0.0, "Pa": 0.87}, "threshold_shift_V": -0.369, "largest_force_left_eV_per_angstrom": 0.068, "dopants": {"Pa": {"effective_coordination_number": 5.29, "oxygen_bond_angstrom": 2.169, "share_of_its_oxygens_on_Si": 0.37, "share_of_its_oxygens_on_Hf": 0.63}}, "Si_O_Si_bridges": 42, "oxygens_on_one_Si": 12, "O_O_bonds": 0}, "structure_from_the_learned_potentials": {"cell_angstrom": [10.5, 10.5, 28.0], "elements": "Si O Si Si Si O O Si O O Si O O O O O Si O Si O O O O Si O Si Si O O O O Si O O O Si Si Si O O O Si Si Si Si O Si O O O O O O Si O O Si O O O O O O O O O Si O O Si O O Hf Hf O O O O Hf O Hf O O O O O O O Hf O O O O Hf Hf O O O Hf Hf O O Hf Hf O O O Hf O O O O O O O Hf Hf O Hf O O O O O O O O Hf O Hf O Hf Hf O O Hf O Hf O Hf O Hf Hf O O O O Pa O O O Pa O Pa O Pa O O", "tags": "00010100000110000111010101100011010000111011011010101100001101001110101121222121112211121121222212212221221122112221221111221112121121122122111111111111111111", "positions_angstrom": [[4.517, 4.554, 6.118], [3.075, 4.313, 6.811], [4.161, 9.939, 6.135], [7.513, 7.75, 12.213], [8.043, 7.101, 6.201], [4.254, 0.575, 10.17], [4.951, 3.144, 5.461], [3.866, 0.668, 8.616], [1.1, 3.578, 8.478], [8.564, 9.489, 8.566], [5.426, 1.963, 6.478], [0.227, 8.593, 10.149], [0.705, 2.862, 12.458], [9.339, 2.092, 8.206], [1.422, 2.11, 6.371], [8.844, 5.83, 5.604], [1.598, 0.598, 6.951], [0.088, 8.671, 15.313], [3.456, 0.604, 11.586], [9.703, 0.063, 10.893], [9.036, 8.365, 6.263], [3.594, 1.105, 15.283], [6.899, 2.22, 7.044], [7.371, 2.051, 13.472], [2.257, 0.732, 8.43], [5.514, 5.828, 11.151], [9.188, 9.234, 10.037], [7.51, 6.721, 7.698], [4.508, 1.939, 7.832], [8.569, 0.456, 6.309], [0.405, 6.665, 13.785], [10.158, 8.075, 13.834], [5.689, 4.797, 7.225], [0.796, 4.493, 15.016], [2.621, 10.382, 5.916], [6.006, 6.187, 7.997], [9.541, 4.578, 6.32], [8.461, 1.982, 6.825], [4.264, 6.703, 11.72], [5.696, 6.032, 9.562], [8.114, 8.339, 10.826], [9.264, 9.726, 7.099], [4.762, 3.07, 12.489], [1.519, 5.895, 14.641], [1.624, 3.633, 6.925], [1.978, 0.009, 11.275], [0.58, 9.735, 11.318], [5.227, 0.574, 5.663], [6.905, 6.275, 11.873], [0.638, 4.596, 6.06], [5.135, 4.286, 11.491], [5.017, 7.252, 7.276], [2.017, 6.558, 16.036], [3.773, 6.709, 13.27], [9.304, 4.631, 7.953], [4.519, 5.859, 5.127], [5.155, 7.275, 5.65], [0.322, 10.137, 7.144], [3.54, 5.714, 18.585], [4.193, 10.384, 12.815], [6.736, 7.377, 5.266], [9.297, 4.505, 13.093], [4.384, 8.617, 5.228], [4.37, 9.854, 7.774], [8.638, 7.784, 13.388], [9.707, 3.582, 10.432], [9.683, 3.322, 12.064], [8.979, 3.137, 5.803], [4.423, 3.536, 14.008], [10.008, 3.449, 8.838], [3.424, 2.208, 12.046], [8.647, 2.133, 12.484], [3.712, 2.911, 21.353], [1.965, 4.454, 18.827], [8.955, 1.5, 20.868], [3.714, 1.538, 22.827], [1.965, 4.029, 21.051], [3.593, 0.489, 18.96], [0.213, 2.914, 21.348], [5.516, 0.584, 17.273], [5.388, 9.831, 18.836], [10.489, 2.206, 15.348], [5.461, 1.5, 20.867], [3.71, 6.798, 22.798], [9.434, 6.236, 16.231], [4.999, 6.304, 14.228], [7.226, 9.689, 19.486], [1.967, 9.285, 21.039], [5.539, 4.659, 18.616], [1.484, 0.555, 13.897], [7.213, 4.359, 22.872], [9.162, 3.64, 17.094], [3.709, 4.356, 22.873], [0.216, 8.169, 21.319], [5.461, 5.507, 22.437], [8.961, 4.026, 21.056], [8.893, 0.771, 17.417], [3.718, 9.595, 22.857], [8.966, 0.244, 22.445], [0.189, 7.386, 17.304], [5.46, 4.027, 21.061], [0.215, 4.359, 22.866], [7.215, 8.165, 21.323], [5.673, 4.671, 15.196], [0.212, 6.798, 22.791], [5.458, 6.754, 20.845], [3.835, 3.281, 19.205], [7.361, 7.114, 16.724], [5.47, 9.283, 21.042], [1.965, 6.758, 20.841], [1.956, 8.535, 17.361], [1.704, 0.56, 16.986], [7.21, 1.541, 22.829], [0.217, 9.596, 22.857], [0.215, 1.54, 22.818], [8.915, 4.556, 18.825], [3.717, 8.166, 21.321], [7.21, 6.799, 22.8], [9.096, 4.481, 15.119], [0.232, 8.501, 19.191], [6.049, 2.111, 12.513], [0.172, 3.235, 19.209], [8.957, 6.755, 20.842], [7.219, 9.596, 22.862], [5.347, 3.518, 16.953], [4.074, 8.898, 15.984], [3.69, 8.493, 19.194], [1.964, 5.507, 22.43], [7.391, 5.821, 18.383], [7.21, 2.912, 21.354], [0.273, 0.553, 19.071], [9.061, 9.91, 18.808], [8.962, 5.506, 22.432], [7.318, 3.274, 14.583], [5.773, 8.133, 17.863], [5.468, 0.244, 22.446], [1.968, 1.502, 20.866], [10.455, 1.915, 17.418], [8.965, 9.284, 21.04], [1.968, 0.244, 22.443], [0.361, 5.722, 18.496], [1.877, 9.919, 18.862], [3.874, 7.389, 17.427], [7.184, 3.493, 19.264], [2.047, 3.233, 17.232], [2.662, 5.519, 13.555], [6.297, 8.677, 12.69], [5.632, 9.768, 14.362], [7.398, 5.641, 15.26], [3.049, 8.094, 13.693], [6.842, 8.611, 15.463], [1.705, 2.57, 14.255], [8.834, 8.3, 17.577], [3.848, 1.85, 17.27], [5.346, 5.967, 16.832], [2.245, 9.603, 15.144], [0.377, 9.055, 12.77], [7.25, 0.639, 14.231]]}, "structure_after_r2SCAN": {"cell_angstrom": [10.5, 10.5, 28.0], "elements": "Si O Si Si Si O O Si O O Si O O O O O Si O Si O O O O Si O Si Si O O O O Si O O O Si Si Si O O O Si Si Si Si O Si O O O O O O Si O O Si O O O O O O O O O Si O O Si O O Hf Hf O O O O Hf O Hf O O O O O O O Hf O O O O Hf Hf O O O Hf Hf O O Hf Hf O O O Hf O O O O O O O Hf Hf O Hf O O O O O O O O Hf O Hf O Hf Hf O O Hf O Hf O Hf O Hf Hf O O O O Pa O O O Pa O Pa O Pa O O", "tags": "00010100000110000111010101100011010000111011011010101100001101001110101121222121112211121121222212212221221122112221221111221112121121122122111111111111111111", "positions_angstrom": [[4.517, 4.554, 6.118], [3.075, 4.313, 6.811], [4.161, 9.939, 6.135], [7.411, 7.89, 12.196], [8.043, 7.101, 6.201], [4.274, 0.55, 10.177], [4.951, 3.144, 5.461], [3.866, 0.668, 8.616], [1.1, 3.578, 8.478], [8.564, 9.489, 8.566], [5.426, 1.963, 6.478], [0.174, 8.562, 10.149], [0.681, 2.992, 12.367], [9.339, 2.092, 8.206], [1.422, 2.11, 6.371], [8.844, 5.83, 5.604], [1.598, 0.598, 6.951], [0.108, 8.721, 15.195], [3.427, 0.551, 11.572], [9.676, 0.066, 10.87], [9.036, 8.365, 6.263], [3.616, 1.223, 15.052], [6.899, 2.22, 7.044], [7.424, 2.121, 13.412], [2.257, 0.732, 8.43], [5.495, 5.826, 11.134], [9.149, 9.229, 10.031], [7.51, 6.721, 7.698], [4.508, 1.939, 7.832], [8.569, 0.456, 6.309], [0.255, 6.676, 13.696], [10.119, 8.144, 13.739], [5.689, 4.797, 7.225], [0.676, 4.522, 14.862], [2.621, 10.382, 5.916], [6.006, 6.187, 7.997], [9.541, 4.578, 6.32], [8.461, 1.982, 6.825], [4.144, 6.618, 11.582], [5.727, 6.012, 9.561], [8.024, 8.376, 10.782], [9.264, 9.726, 7.099], [4.774, 3.038, 12.455], [1.419, 5.91, 14.491], [1.624, 3.633, 6.925], [1.96, 0.01, 11.127], [0.565, 9.748, 11.244], [5.227, 0.574, 5.663], [6.782, 6.406, 11.938], [0.638, 4.596, 6.06], [5.264, 4.242, 11.493], [5.017, 7.252, 7.276], [1.971, 6.532, 15.876], [3.604, 6.674, 13.109], [9.304, 4.631, 7.953], [4.519, 5.859, 5.127], [5.155, 7.275, 5.65], [0.322, 10.137, 7.144], [3.578, 5.816, 18.314], [4.005, 10.275, 12.859], [6.736, 7.377, 5.266], [9.225, 4.63, 12.924], [4.384, 8.617, 5.228], [4.37, 9.854, 7.774], [8.598, 7.93, 13.309], [9.657, 3.665, 10.378], [9.659, 3.422, 11.973], [8.979, 3.137, 5.803], [4.386, 3.596, 13.925], [10.008, 3.449, 8.838], [3.439, 2.187, 11.993], [8.603, 2.235, 12.337], [3.782, 2.931, 21.055], [2.022, 4.554, 18.539], [9.025, 1.52, 20.57], [3.784, 1.558, 22.529], [2.035, 4.049, 20.753], [3.712, 0.586, 18.703], [0.283, 2.934, 21.05], [5.539, 0.564, 16.882], [5.468, 9.937, 18.57], [10.667, 2.147, 15.156], [5.531, 1.52, 20.569], [3.78, 6.818, 22.5], [9.38, 6.301, 16.153], [4.806, 6.357, 14.117], [7.286, 9.93, 19.229], [2.037, 9.305, 20.741], [5.609, 4.733, 18.411], [1.568, 0.688, 13.631], [7.283, 4.379, 22.573], [9.21, 3.684, 16.814], [3.779, 4.376, 22.575], [0.286, 8.189, 21.021], [5.531, 5.527, 22.139], [9.031, 4.046, 20.758], [8.968, 0.859, 17.154], [3.788, 9.615, 22.559], [9.036, 0.264, 22.147], [0.246, 7.484, 17.093], [5.53, 4.046, 20.763], [0.285, 4.379, 22.568], [7.285, 8.185, 21.025], [5.671, 4.803, 15.024], [0.282, 6.818, 22.493], [5.528, 6.774, 20.547], [3.872, 3.343, 18.924], [7.402, 7.214, 16.556], [5.54, 9.303, 20.744], [2.035, 6.778, 20.543], [2.043, 8.641, 17.034], [1.851, 0.67, 16.8], [7.28, 1.561, 22.53], [0.287, 9.616, 22.559], [0.285, 1.56, 22.52], [8.98, 4.625, 18.533], [3.787, 8.186, 21.023], [7.28, 6.819, 22.502], [9.038, 4.652, 14.929], [0.343, 8.576, 18.91], [5.983, 1.966, 12.616], [0.244, 3.298, 18.919], [9.027, 6.775, 20.544], [7.289, 9.616, 22.564], [5.388, 3.598, 16.747], [4.122, 8.937, 15.562], [3.728, 8.577, 18.907], [2.034, 5.527, 22.132], [7.414, 5.883, 18.201], [7.28, 2.932, 21.056], [0.356, 0.624, 18.82], [9.125, 10.031, 18.568], [9.032, 5.526, 22.134], [7.304, 3.404, 14.424], [5.808, 8.22, 17.649], [5.538, 0.264, 22.148], [2.038, 1.522, 20.568], [10.543, 1.976, 17.186], [9.035, 9.304, 20.742], [2.038, 0.264, 22.145], [0.408, 5.791, 18.27], [1.976, 9.991, 18.585], [3.918, 7.479, 17.149], [7.249, 3.529, 18.979], [2.138, 3.358, 16.908], [2.518, 5.44, 13.386], [6.277, 8.911, 12.688], [5.766, 10.052, 14.393], [7.366, 5.829, 14.995], [2.744, 7.982, 13.496], [6.885, 8.71, 15.322], [1.782, 2.704, 14.081], [8.866, 8.395, 17.41], [3.89, 1.938, 17.033], [5.408, 6.056, 16.646], [2.262, 9.68, 14.798], [0.419, 9.122, 12.734], [7.493, 0.757, 14.251]]}, "run_times": ["melt and quench of 2 cells with the learned potential PET-MAD, 64 runs (158 atoms): 2,570 to 5,644 s each on 4 vCPUs (AMD EPYC, Intel Xeon).", "r²SCAN relaxation, 128 runs (158 atoms): 248 to 4,506 s each on 16 vCPUs (AMD EPYC, Intel Xeon).", "HSE06 single point, 4 runs (158 atoms): 393 to 903 s each on 16 vCPUs (AMD EPYC, Intel Xeon)."]}